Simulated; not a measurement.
{"formula": "GaNbO4", "space_group": "Pnc2", "property": "Seebeck coefficient against doping and temperature", "of": {"carriers": "electrons"}, "method": {"name": "Boltzmann equation at a constant relaxation time, on HSE06's bands with spin–orbit coupling, as our own script fitted them to its levels and r²SCAN's", "program": "The DFT code and BoltzTraP2 26.3.1", "known_error": "In our only tests with gaps over 1 eV in r²SCAN, on three oxides and TiCoSb, whose gaps reach 2.2 eV, it fell short of all 14 measured coefficients, typically by a third."}, "notes": ["BoltzTraP2 interpolated the bands from 264 k-points that symmetry leaves distinct, and misses further points near the edges by about 1 meV.", "Each mass is that of one parabolic band with as many electrons and the same conductivity or Seebeck coefficient.", "The values without an axis are for grains of all orientations side by side.", "While one sign of carrier conducts, the coefficient depends on how the relaxation time changes with energy, and not on its length. The second set of values has scattering in proportion to the density of states, which in doped crystals missed measurements by more, nearly always falling short, and sometimes had the wrong sign.", "Doping only moves the Fermi level in the static crystal's bands, which is crude at 10²¹ per cm³. Phonon drag and polarons are left out, and whether the crystal can be so doped or so heated isn't calculated.", "The remaining notes are on the crystal's structure and ground state.", "In a wide-gap oxide of Ti, V, Nb, Ta, Mo or W, the gap in r²SCAN is typically 0 to 15% below the measured edge of absorption, by our tests."], "caution": "Some of these results are doubtful; see the notes after them.", "values": {"net_doping_per_cm3": [1e+18, 1e+19, 1e+20, 1e+21], "seebeck_coefficient_microvolt_per_K": {"300 K": [-760, -562, -367, -187], "600 K": [-842, -644, -446, -249], "900 K": [-872, -674, -476, -277]}, "seebeck_coefficient_with_scattering_by_density_of_states_microvolt_per_K": {"300 K": [-659, -461, -267, -103], "600 K": [-779, -581, -384, -196], "900 K": [-849, -650, -453, -260]}, "seebeck_coefficient_by_axis_microvolt_per_K": {"a": {"300 K": [-743, -544, -349, -173], "600 K": [-824, -625, -427, -231], "900 K": [-855, -657, -458, -260]}, "b": {"300 K": [-775, -577, -380, -195], "600 K": [-845, -646, -448, -251], "900 K": [-872, -674, -475, -276]}, "c": {"300 K": [-775, -577, -381, -200], "600 K": [-863, -665, -467, -271], "900 K": [-891, -693, -494, -296]}}, "conductivity_over_relaxation_time_1e18_per_ohm_m_s": {"300 K": [0.0085, 0.085, 0.84, 7.7], "600 K": [0.0057, 0.057, 0.56, 5.3], "900 K": [0.0042, 0.042, 0.42, 4.0]}, "conductivity_over_relaxation_time_by_axis_1e18_per_ohm_m_s": {"a": {"300 K": [0.011, 0.11, 1.1, 9.5], "600 K": [0.0065, 0.065, 0.65, 6.0], "900 K": [0.0044, 0.044, 0.44, 4.2]}, "b": {"300 K": [0.0077, 0.077, 0.77, 7.4], "600 K": [0.0055, 0.055, 0.55, 5.2], "900 K": [0.0041, 0.041, 0.41, 3.9]}, "c": {"300 K": [0.0064, 0.064, 0.64, 6.1], "600 K": [0.0049, 0.049, 0.49, 4.8], "900 K": [0.004, 0.04, 0.4, 3.9]}}, "fermi_level_above_the_conduction_band_bottom_eV": {"300 K": [-0.16, -0.1, -0.04, 0.03], "600 K": [-0.39, -0.27, -0.15, -0.03], "900 K": [-0.64, -0.46, -0.28, -0.1]}, "conductivity_mass_in_electron_masses": {"300 K": [3.3, 3.3, 3.4, 3.7], "600 K": [5.0, 5.0, 5.0, 5.3], "900 K": [6.8, 6.8, 6.8, 7.1]}, "seebeck_mass_in_electron_masses": {"300 K": [7.9, 7.9, 8.0, 8.6], "600 K": [7.4, 7.4, 7.4, 7.3], "900 K": [6.3, 6.3, 6.2, 6.1]}, "highest_power_factor_over_relaxation_time_1e10_W_per_m_K2_s": {"300 K": 27, "600 K": 33, "900 K": 31}, "doping_at_that_power_factor_per_cm3": {"300 K": 1e+21, "600 K": 1e+21, "900 K": 1e+21}, "seebeck_coefficient_at_that_power_factor_microvolt_per_K": {"300 K": -187, "600 K": -249, "900 K": -277}, "gap_of_these_bands_eV": 4.66}, "structure": {"cell": {"a": 4.913, "b": 4.657, "c": 5.58}, "sites": [["Ga", "2a", 0, 0, 0], ["Nb", "2b", 0.5, 0, 0.3658], ["O", "4c", 0.1809, 0.2295, 0.2783], ["O", "4c", 0.3248, 0.7241, 0.5569]], "relaxed_in": "r²SCAN", "starting_structure": "a calculated one from the Alexandria database"}, "ground_state": {"method": "r²SCAN", "program": "dft", "energy_above_hull_meV_per_atom": 22, "magnetic_order": "none"}, "notes_on_the_results": {"notes": ["The bands are r²SCAN's, corrected by a fit to HSE06's own levels at 58 k-points. Near the edges the fit misses a point that is left out of it by about 5 meV, on average.", "The bands have a gap of 4.66 eV, against a gap of 3.56 eV in r²SCAN with spin–orbit coupling.", "Within 0.3 eV of their bottom, the conduction bands have minima at a point near k = (0.31, 0.12, 0.5) (4 valleys, in one spin–orbit branch), at a point near k = (0.28, 0, 0.5) (2 valleys, in one spin–orbit branch, 0.03 eV higher), at the zone-boundary point k = (0.5, 0, 0) (one valley, 0.07 eV higher), at the zone-boundary point k = (0, 0, 0.5) (one valley, 0.08 eV higher) and further off at other points. Here k is in the reciprocal axes of the conventional cell. Valleys with a barrier of under 15 meV between them count as one. Where the coupling parts the spins, a valley that is named for a point may lie beside it.", "The highest power factor is sought among the dopings of 10¹⁷ to 10²¹ per cm³ that give the coefficient the carriers' own sign, and leave the Fermi level within 0.5 eV of the gap. At 300, 600 and 900 K it is still rising at one of those limits.", "The remaining notes are on the crystal's structure and ground state.", "The crystal lies 22 meV per atom above another structure of this formula, one from the Materials Project in space group C2/m."]}, "run_times": {"this_property": ["r²SCAN+SOC single point with band energies, 4 runs (12 atoms, 72 k-points): from 11 s (bands at 12 k-points) to 19 s (bands at 118 k-points) on 16 vCPUs (AMD EPYC), summing to 61 s.", "r²SCAN+SOC single point with band energies, 2 runs (12 atoms, 72 k-points, bands at 4 k-points): 12 to 17 s each on 4 vCPUs.", "Gaussian-process model of a hybrid's correction to the bands, 4 runs: 2 to 5 s each on 4 vCPUs (Intel Xeon), summing to 13 s.", "HSE06+SOC single point with band energies, 3 runs (12 atoms, 36 k-points, light settings): from 56 s (bands at 14 k-points) to 64 s (bands at 18 k-points) on 16 vCPUs (AMD EPYC), summing to 3.0 min.", "BoltzTraP2, band interpolation and Boltzmann transport (12 atoms, 24 bands, 264 irreducible k-points): 10 s on 4 vCPUs (Intel Xeon).", "BoltzTraP2, band interpolation and search for valleys (12 atoms, 24 bands, 264 irreducible k-points): 5 s on 4 vCPUs (Intel Xeon).", "Together these used 68 vCPU-minutes."]}}